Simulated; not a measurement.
{"formula": "ScPt4Al3", "space_group": "R-3m", "property": "orbital make-up of the electronic states", "method": {"name": "r²SCAN, with Löwdin's projections of the states", "program": "our DFT code", "known_error": "In our tests on 61 crystals, our DFT code and VASP agreed within 0.05 eV on a centre and 1 point on a share nine times in ten, but another choice of orbitals often changes a share by 10 to 60% of itself, and typically moves a centre by 0.1 eV, or by 0.3 for an early metal's d and 0.7 for a metal's p."}, "notes": ["Our DFT code projects the states on free atoms' orbitals, made orthogonal by Löwdin's method, and our own script averages over energy, so counts and shares are approximate.", "A shell's centre is the mean energy of the middle 80% of its filled states, over all its element's atoms, and its marks are the means around their 10% and 90% points. Its count includes its share of the bonds, so a formally empty shell has one too.", "Energies are from the Fermi level, and states are counted down to −12 eV, or −17 for Sc 3d and Al 3p. A shell may have gaps between its marks, so its centre is a mean and needn't be a level. Weight in a distant band can pull a mark far out, and the centre too.", "Densities of states are of both spins, and are converged to about 5%, except beside narrow peaks and in dips. Those at the Fermi level are averaged over about 0.1 eV, so beside a steep edge they take in its tail.", "The rest of the states lies in shells that aren't named, such as most elements' outer s, or in no orbital, as between the atoms. Most metals' empty p shells aren't projected on, so their neighbours' counts and shares take in part of that weight.", "The d shell of Sc is wide enough to take in part of the neighbours' states, so its weight in the filled states and at the Fermi level can be too high.", "These states are calculated without spin–orbit coupling, which would split Pt 5d."], "values": {"filled_shells": {"Sc 3d": {"electrons_per_atom": 1.7, "centre_eV": -2.44, "lower_mark_eV": -5.8, "upper_mark_eV": -0.3}, "Pt 5d": {"electrons_per_atom": 9.1, "centre_eV": -4.11, "lower_mark_eV": -6.3, "upper_mark_eV": -2.2}, "Al 3p": {"electrons_per_atom": 2.2, "centre_eV": -4.59, "lower_mark_eV": -8.4, "upper_mark_eV": -0.9}}, "states_at_the_fermi_level_per_eV_per_atom": 0.26, "mean_states_per_eV_per_atom_in_ranges_from_the_fermi_level": {"−1.5 to 0 eV": 0.39, "−0.3 to 0 eV": 0.33, "0 to 0.3 eV": 0.23, "0 to 1.5 eV": 0.38}, "shares_at_the_fermi_level_percent": {"Sc 3d": 26, "Pt 5d": 26, "Al 3p": 25, "the rest": 23}, "states_at_the_fermi_level_per_eV_per_atom_of_its_element": {"Sc 3d": 0.55, "Pt 5d": 0.13, "Al 3p": 0.17}}, "structure": {"cell": {"a": 4.276, "c": 23.724}, "sites": [["Sc", "3a", 0, 0, 0], ["Pt", "6c", 0, 0, 0.1321], ["Pt", "6c", 0, 0, 0.3966], ["Al", "3b", 0, 0, 0.5], ["Al", "6c", 0, 0, 0.2495]], "relaxed_in": "r²SCAN", "starting_structure": "a calculated one from the Alexandria database"}, "ground_state": {"method": "r²SCAN", "program": "our DFT code", "energy_above_hull_meV_per_atom": 90, "magnetic_order": "none"}, "notes_on_the_results": {"notes": ["Within 1.5 eV of the Fermi level the density of states, per eV and atom and averaged over about 0.1 eV, is highest (0.54) at −0.95 eV. Within 1.5 eV of the Fermi level it is lowest (0.22) at +0.25 eV."]}, "run_times": {"this_property": ["Our DFT code, r²SCAN single point with density of states (8 atoms, 10×10×10 k-mesh, 18×18×18 k-mesh for the density of states): 13 s on 16 vCPUs (AMD EPYC)."]}}